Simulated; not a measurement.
{"formula": "Cs2Pd3Se4", "space_group": "Fmmm", "property": "orbital make-up of the electronic states", "method": {"name": "r²SCAN+rVV10, with Löwdin's projections of the states", "program": "our DFT code", "known_error": "In our tests on 61 crystals, our DFT code and VASP agreed within 0.05 eV on a centre and 1 point on a share nine times in ten, but another choice of orbitals often changes a share by 10 to 60% of itself, and typically moves a centre by 0.1 eV, or by 0.3 for an early metal's d and 0.7 for a metal's p."}, "notes": ["Our DFT code projects the states on free atoms' orbitals, made orthogonal by Löwdin's method, and our own script averages over energy, so counts and shares are approximate.", "A shell's centre is the mean energy of the middle 80% of its filled states, over all its element's atoms, and its marks are the means around their 10% and 90% points. Its count includes its share of the bonds, so a formally empty shell has one too.", "Energies are from the valence-band top, and states are counted down to −12 eV, or −17 for Cs 5p and Se 4p. A shell may have gaps between its marks, so its centre is a mean and needn't be a level. Weight in a distant band can pull a mark far out, and the centre too.", "The shares of the highest filled and the lowest empty state are means over any states that are degenerate with them. Those within 0.3 eV can differ, since a flatter band nearby can outweigh that state.", "The rest of the states lies in shells that aren't named, such as most elements' outer s, or in no orbital, as between the atoms. Most metals' empty p shells aren't projected on, so their neighbours' counts and shares take in part of that weight.", "The empty d shell of Cs isn't projected on, so the other atoms' shares take in part of that weight.", "These states are calculated without spin–orbit coupling, which would split Cs 5p and Se 4p.", "The remaining notes are on the crystal's structure and ground state.", "The gap in r²SCAN+rVV10 is typically 20 to 30% too narrow, by our tests."], "values": {"filled_shells": {"Cs 5p": {"electrons_per_atom": 6.0, "centre_eV": -8.62, "lower_mark_eV": -8.9, "upper_mark_eV": -8.3}, "Pd 4d": {"electrons_per_atom": 9.0, "centre_eV": -2.45, "lower_mark_eV": -4.5, "upper_mark_eV": -0.8}, "Se 4p": {"electrons_per_atom": 4.6, "centre_eV": -2.74, "lower_mark_eV": -4.8, "upper_mark_eV": -0.5}}, "shares_within_0.3_eV_of_the_valence_band_top_percent": {"Se 4p": 56, "Pd 4d": 39, "the rest": 4}, "shares_within_0.3_eV_of_the_conduction_band_bottom_percent": {"Se 4p": 52, "Pd 4d": 33, "the rest": 15}, "shares_of_the_highest_filled_state_percent": {"Se 4p": 60, "Pd 4d": 38, "the rest": 2}, "shares_of_the_lowest_empty_state_percent": {"Se 4p": 47, "Pd 4d": 33, "the rest": 20}}, "structure": {"cell": {"a": 6.489, "b": 11.108, "c": 14.085}, "sites": [["Cs", "8i", 0, 0, 0.346], ["Pd", "4a", 0, 0, 0], ["Pd", "8e", 0.25, 0.25, 0], ["Se", "16m", 0, 0.1677, 0.1152]], "relaxed_in": "r²SCAN+rVV10", "starting_structure": "a calculated one from the Materials Project"}, "ground_state": {"method": "r²SCAN+rVV10", "program": "our DFT code", "energy_above_hull_meV_per_atom": 0, "magnetic_order": "none"}, "notes_on_the_results": {"notes": ["The highest energy at which Cs 5p holds most of the states is −8.32 eV, and the next band begins 2.60 eV above that.", "The remaining notes are on the crystal's structure and ground state.", "An estimate puts this formula's other structure higher. It rests on a stored DFT result in our DFT code's r²SCAN, shifted by a fit to the scale of our DFT code's r²SCAN+rVV10. Only the shift depends on a structure that a learned potential relaxed."]}, "run_times": {"this_property": ["Our DFT code, r²SCAN+rVV10 single point with density of states (9 atoms, 5×5×5 k-mesh, 11×11×11 k-mesh for the density of states): 27 s on 16 vCPUs (AMD EPYC)."]}}